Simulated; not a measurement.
{"film": "hydrogenated amorphous silicon, with 10% H", "guest": "Sn", "charge": "0", "method": "Plane-wave PAW DFT in our DFT code, at Γ, in fixed periodic cells with one added atom of the guest. Many starts were proposed by a learned potential, and r²SCAN found every structure here, with a cutoff of 330 eV, coarse grids and a held total spin. Energies are single points at those structures, with a free spin and the program's search for lower electronic states, in r²SCAN, r²SCAN+rVV10 and PBEsol at 570 eV, and in HSE06 and DD-PBE0 at 510 eV. (The cutoffs are smooth, and the program's warnings quote their upper ends, 10% higher.) Another method may prefer another site, spin or path than r²SCAN's. DD-PBE0 is PBE0 with 1/ε∞ of exact exchange, here 0.09. A full shell with a wide gap was tested for a magnetic state only in r²SCAN. There is no spin–orbit coupling, and no thermal or zero-point term. A cell's highest filled and lowest empty Kohn–Sham levels are given where they lie at the guest, shifted for its images, which can put them outside the gap.", "cells": "The film is modelled by 6 periodic cells, with no surface, which were chosen from 20 for a low energy, a wide gap and few dangling bonds. First learned NEP potentials quenched them from the melt at a median rate of about 20 K/ps and a chosen density, with springs against gas molecules, and the learned PET-MAD-S 1.6 annealed those. r²SCAN, in an earlier build of our DFT code, then aged each by keeping whichever of over 100 local disturbances lowered it, and r²SCAN+rVV10 relaxed it to zero stress. This record uses 3 of them.", "check_against_measurements": "This has only loose comparisons, with trap-limited diffusion in amorphous silicon without hydrogen. r²SCAN's barriers of Cu⁺, Ag⁺ and Li⁺ are 9%, 27% and 41% under those, and neutral Au's is 29% over. In the method's main check, which it missed, singly charged ions' barriers in SiO₂ and As₂Se₃ were about a quarter too low.", "known_errors": "Cells' barriers scatter by a median 21% of their mean. A missed chain leaves a barrier too high, and a missed site too low. Searched twice as hard from another seed, 11 barriers under 2.8 eV moved by a mean of 7% (37% at worst). Higher ones are usually too high: 11 moved by a mean of 12% (39% at worst), mostly downwards. The RPA, at r²SCAN's structures, differed from 113 full shells' barriers by a mean of 4%, and VASP's r²SCAN from 14 barriers by 1%. In cells four times as large, 9 barriers at charge +1 moved by a mean of 1.4%, and 3 other saddles weren't found again. Real films have rarer and deeper traps, and other defects, than a few small cells do.", "film_alone": {"atoms_in_a_cell": {"H": 12, "Si": 108}, "density_g_per_cm3": 2.16, "r²SCAN_permittivity_at_Γ_as_a_median_of_three_cells": {"static": 11.52, "optical": 11.04}, "gap_at_Γ_eV": {"r²SCAN": 1.27, "r²SCAN+rVV10": 1.26, "PBEsol": 1.04, "HSE06": 1.65, "DD-PBE0": 1.51}}, "definitions": "A cell's barrier is the highest top on the lowest chain of hops found that takes the guest from its lowest site to a site at least 10 Å away, and counts from the lowest site. The search, in r²SCAN, pulled the guest from the low sites in many directions, ran elastic bands between some of them, converged the saddles that mattered, and relaxed to both sides of each. The other methods were run only at the first site and r²SCAN's one or two highest tops, so they can miss their own highest. It's that atom's own barrier, with no field and no other defect. The charge is the whole cell's, and the barrier has no correction for its images. The film's strain energy is that of its atoms as they stand, with the guest taken away, over the untouched film. Its lasting change compares the last site with the first, each emptied and relaxed. Two of the film's atoms count as bonded up to 0.33 Å over their covalent radii's sum, unless both are Si, Ge, B or P and they share two or more N, O or C neighbours. A bond is listed as broken or made only if their distance also changes by over 0.5 Å, and a metal's contacts with metals, Si or Ge aren't listed.", "this_charge's_mean_energy_over_the_stablest_at_mid-gap_eV": {"r²SCAN": 0.0, "HSE06": 0.0}, "methods_spread_percent_of_r²SCAN's": 19, "methods_agree_on_the_cells'_order": true, "by_cell": {"cell 1": {"search": "7 paths that a learned potential proposed, 102 pulls (24 of them drawing together atoms of the film that had lost a bond) and 17 bands met 91 sites and 0 converged saddles, in 13,035 force calls, of which the last 5,013 gained little or nothing.", "r²SCAN": {"lowest_site": {"film's_bonds_changed": {"broken": {"Si–Si": 6}, "made": {"Si–Si": 4}}, "neighbours_Å": "Si 2.59, Si 2.69, Si 2.69, Si 2.70", "cell's_moment_μB": 0, "film's_strain_energy_eV": 2.74, "atoms_within_3.6_Å_of_the_guest_xyz": "Si 0.48 2.54 0.15; Si 0.46 -2.62 0.36; Si -0.24 -0.09 2.68; Si -1.97 0.30 -1.83; Si -1.54 2.64 1.43"}, "highest_top": {"distance_from_the_lowest_site_Å": 3.3, "film's_bonds_changed_since_then": {"broken": {"Si–Si": 5}, "made": {"Si–Si": 5}}, "neighbours_Å": "Si 2.50, Si 2.53, Si 2.56, Si 2.67, Si 3.01, Si 3.10", "cell's_moment_μB": 0.0, "guest's_Hirshfeld_moment_μB": 0.05, "film's_strain_energy_eV": 3.36, "atoms_within_3.6_Å_of_the_guest_xyz": "Si -1.71 -0.62 1.72; Si 0.21 1.41 -2.09; Si 2.28 -1.16 0.02; Si -1.56 -2.10 -0.52; Si 0.71 -2.91 -0.29; Si 1.28 2.79 -0.37; Si 0.17 2.97 1.66; Si -3.23 1.17 0.95; Si 0.03 -0.94 3.45"}, "hops": [{"top_eV": 2.3, "top_is": "the highest point of a pull or a band, as no saddle converged", "neighbours_at_the_top_Å": "Si 2.61, Si 2.67, Si 2.71, Si 2.91, Si 3.09", "next_site_eV": 0.17, "neighbours_there_Å": "Si 2.58, Si 2.69, Si 2.72, Si 2.79", "guest_moves_Å": 2.6, "film's_largest_move_Å": 4.4, "lesser_sites_passed": 1}, {"top_eV": 2.62, "top_is": "the highest point of a pull or a band, as no saddle converged", "neighbours_at_the_top_Å": "Si 2.50, Si 2.53, Si 2.56, Si 2.67, Si 3.01, Si 3.10", "next_site_eV": 0.89, "neighbours_there_Å": "H 2.22, H 2.24, Si 2.70", "guest_moves_Å": 7.3, "film's_largest_move_Å": 1.6, "lesser_sites_passed": 8}, {"top_eV": 2.11, "top_is": "the highest point of a pull or a band, as no saddle converged", "neighbours_at_the_top_Å": "H 1.80, H 2.18, Si 2.77", "next_site_eV": 0.92, "neighbours_there_Å": "H 1.73, H 2.13, Si 2.68, Si 2.75", "guest_moves_Å": 1.0, "film's_largest_move_Å": 2.5}, {"top_eV": 2.27, "top_is": "the highest point of a pull or a band, as no saddle converged", "neighbours_at_the_top_Å": "H 1.73, H 2.06, H 2.23, Si 2.65", "next_site_eV": 0.79, "neighbours_there_Å": "H 2.30, Si 2.66, Si 2.96", "guest_moves_Å": 2.0, "film's_largest_move_Å": 2.7}, {"top_eV": 2.47, "top_is": "the highest point of a pull or a band, as no saddle converged", "neighbours_at_the_top_Å": "H 1.92, H 1.95", "next_site_eV": 0.9, "neighbours_there_Å": "H 2.10, H 2.16, Si 2.69", "guest_moves_Å": 1.7, "film's_largest_move_Å": 3.1}, {"top_eV": 2.46, "top_is": "the highest point of a pull or a band, as no saddle converged", "neighbours_at_the_top_Å": "Si 2.74, Si 2.84, Si 2.94, Si 2.96, Si 3.09", "next_site_eV": 1.85, "neighbours_there_Å": "Si 2.57, Si 2.73, Si 2.98, Si 3.01", "guest_moves_Å": 5.2, "film's_largest_move_Å": 3.1, "lesser_sites_passed": 2}], "film's_bonds_changed_at_the_end": {"broken": {"Si–Si": 5}, "made": {"Si–Si": 7}}, "lasting_change_in_the_film_eV": -0.76}}, "cell 2": {"search": "2 paths that a learned potential proposed, 160 pulls and 17 bands met 91 sites and 3 converged saddles, in 11,954 force calls, of which the last 4,102 gained little or nothing.", "r²SCAN": {"lowest_site": {"film's_bonds_changed": {"broken": {"Si–Si": 1}}, "neighbours_Å": "Si 2.59, Si 2.70, Si 2.96, Si 3.06", "cell's_moment_μB": 0, "film's_strain_energy_eV": 1.14, "atoms_within_3.6_Å_of_the_guest_xyz": "Si 0.38 2.45 0.76; Si 2.68 -0.11 0.31; Si -2.23 -0.55 1.87; Si 0.13 0.88 -2.92; Si 1.01 2.57 -1.47; Si 2.29 -2.36 0.02; Si -0.19 -1.08 3.14; Si 0.63 -2.97 -1.53"}, "highest_top": {"distance_from_the_lowest_site_Å": 7.5, "film's_bonds_changed_since_then": {"broken": {"Si–Si": 1}, "made": {"Si–Si": 2}}, "neighbours_Å": "Si 2.53, Si 2.60, Si 2.66, Si 2.67", "cell's_moment_μB": 0, "film's_strain_energy_eV": 2.61, "atoms_within_3.6_Å_of_the_guest_xyz": "H 0.68 -0.82 -2.22; Si 1.88 -1.17 1.21; Si -1.78 1.84 0.44; Si -1.68 -2.03 -0.34; Si -1.95 -0.74 1.67; H 0.84 2.63 -0.94; Si -0.52 -1.69 -2.35; Si 0.09 3.14 0.23; Si 2.93 0.92 1.22; H 0.83 1.31 -3.05"}, "hops": [{"top_eV": 1.84, "top_is": "the highest point of a pull or a band, as no saddle converged", "neighbours_at_the_top_Å": "Si 2.64, Si 2.75, Si 2.80, Si 2.88, Si 2.93, Si 2.98, Si 2.98, Si 3.05", "next_site_eV": 1.49, "neighbours_there_Å": "Si 2.49, Si 2.60, Si 2.80, Si 2.90, Si 2.93, Si 3.06", "guest_moves_Å": 6.5, "film's_largest_move_Å": 0.7, "lesser_sites_passed": 2}, {"top_eV": 2.35, "top_is": "the highest point of a pull or a band, as no saddle converged", "neighbours_at_the_top_Å": "Si 2.53, Si 2.60, Si 2.66, Si 2.67", "next_site_eV": 1.23, "neighbours_there_Å": "Si 2.67, Si 2.83, Si 3.03", "guest_moves_Å": 4.4, "film's_largest_move_Å": 0.7, "lesser_sites_passed": 2}, {"top_eV": 1.41, "top_is": "the highest point of a pull or a band, as no saddle converged", "neighbours_at_the_top_Å": "Si 2.79, Si 2.85", "next_site_eV": 1.26, "neighbours_there_Å": "Si 2.68, Si 2.78, Si 2.94, Si 2.97, Si 2.98", "guest_moves_Å": 1.2, "film's_largest_move_Å": 0.3}], "film's_bonds_changed_at_the_end": {"made": {"Si–Si": 1}}, "lasting_change_in_the_film_eV": 0.0}}, "cell 3": {"search": "8 paths that a learned potential proposed, 368 pulls (149 of them drawing together atoms of the film that had lost a bond) and 19 bands met 219 sites and 3 converged saddles, in 32,880 force calls, of which the last 1,510 gained little or nothing.", "r²SCAN": {"lowest_site": {"film's_bonds_changed": {"broken": {"Si–H": 2, "Si–Si": 7}, "made": {"Si–H": 2, "Si–Si": 5}}, "neighbours_Å": "Si 2.64, Si 2.67, Si 2.69, Si 2.71", "cell's_moment_μB": 0, "film's_strain_energy_eV": 1.01, "atoms_within_3.6_Å_of_the_guest_xyz": "H 2.33 0.33 1.06; Si 0.79 2.39 0.78; Si 0.06 -0.42 2.63; Si -2.08 0.40 -1.65; Si 1.93 -1.12 -1.53; Si 3.28 -0.43 0.20; H -2.49 -1.71 1.57; Si -2.31 -0.68 2.63"}, "highest_top": {"distance_from_the_lowest_site_Å": 8.0, "film's_bonds_changed_since_then": {"broken": {"Si–H": 2, "Si–Si": 3}, "made": {"Si–H": 2, "Si–Si": 3}}, "neighbours_Å": "Si 2.56, Si 2.60, Si 2.78, Si 2.79, Si 2.95, Si 3.00", "cell's_moment_μB": 0, "film's_strain_energy_eV": 1.51, "atoms_within_3.6_Å_of_the_guest_xyz": "Si -0.24 -0.15 2.54; Si -1.97 -0.56 -1.60; Si 1.53 -2.32 0.01; Si 0.05 2.13 1.79; Si 2.22 -0.88 -1.72; Si -1.50 2.59 -0.20; Si 0.31 -0.85 -2.99; Si 3.09 0.81 -0.37; Si -0.56 -3.45 -0.20; Si -3.55 -0.51 0.08; Si 2.37 2.40 1.27"}, "hops": [{"top_eV": 1.79, "top_is": "the highest point of a pull or a band, as no saddle converged", "neighbours_at_the_top_Å": "Si 2.54, Si 2.83, Si 2.86, Si 2.89", "next_site_eV": 0.38, "neighbours_there_Å": "H 2.18, Si 2.63, Si 2.65, Si 3.06", "guest_moves_Å": 0.3, "film's_largest_move_Å": 1.1}, {"top_eV": 2.8, "top_is": "the highest point of a pull or a band, as no saddle converged", "neighbours_at_the_top_Å": "H 2.00, Si 3.01, Si 3.06", "next_site_eV": 0.64, "neighbours_there_Å": "Si 2.65, Si 2.80, Si 2.80", "guest_moves_Å": 2.2, "film's_largest_move_Å": 3.6, "lesser_sites_passed": 4}, {"top_eV": 2.02, "top_is": "the highest point of a pull or a band, as no saddle converged", "neighbours_at_the_top_Å": "H 2.02, Si 2.71", "next_site_eV": 1.05, "neighbours_there_Å": "H 2.25, Si 2.71", "guest_moves_Å": 2.7, "film's_largest_move_Å": 3.3, "lesser_sites_passed": 2}, {"top_eV": 2.27, "top_is": "the highest point of a pull or a band, as no saddle converged", "neighbours_at_the_top_Å": "H 2.20, H 2.23", "next_site_eV": 0.15, "neighbours_there_Å": "Si 2.71, Si 2.74, Si 2.91, Si 2.95", "guest_moves_Å": 3.3, "film's_largest_move_Å": 0.9}, {"top_eV": 3.33, "top_is": "the highest point of a pull or a band, as no saddle converged", "neighbours_at_the_top_Å": "Si 2.56, Si 2.60, Si 2.78, Si 2.79, Si 2.95, Si 3.00", "next_site_eV": 1.84, "neighbours_there_Å": "Si 2.58, Si 2.59, Si 2.60, Si 2.68, Si 3.03", "guest_moves_Å": 3.9, "film's_largest_move_Å": 1.8}, {"top_eV": 3.21, "top_is": "the highest point of a pull or a band, as no saddle converged", "neighbours_at_the_top_Å": "Si 2.52, Si 2.62, Si 2.73, Si 2.78", "next_site_eV": 2.07, "neighbours_there_Å": "Si 2.73, Si 2.75, Si 2.77, Si 2.83, Si 2.88, Si 2.93, Si 3.00, Si 3.08, Si 3.10", "guest_moves_Å": 2.6, "film's_largest_move_Å": 1.8, "lesser_sites_passed": 2}], "film's_bonds_changed_at_the_end": {"broken": {"Si–H": 2, "Si–Si": 1}, "made": {"Si–H": 2, "Si–Si": 2}}, "lasting_change_in_the_film_eV": 1.01}}}, "doubts": ["Some of these results are doubtful; see the notes after them."], "notes_on_the_results": {"doubts": ["The highest top in cell 1 is the highest point of a pull or a band, as no saddle converged, so it's rough.", "The highest top in cell 2 is the highest point of a pull or a band, as no saddle converged, so it's rough, and more often too high than too low.", "The highest top in cell 3 is the highest point of a pull or a band, as no saddle converged, so it's rough.", "In cell 3 the guest leaves the film damaged, so a lower way probably exists, which may be a collective one.", "The search in cell 3 was still finding lower chains or sites near its end."]}, "run_times": ["further relaxations at one charge, in r²SCAN at the searches' cutoff, in our DFT code, 3 runs (121 atoms): 2,325 to 4,104 s each on 8 vCPUs (AMD EPYC, Intel Xeon).", "a stretch of the search for hops, in r²SCAN at the searches' cutoff, in our DFT code, 10 runs (121 atoms): 372 to 7,833 s each on 16 vCPUs (AMD EPYC, AMD EPYC 9755, Intel Xeon, Intel Xeon 6975P-C).", "searches for saddles and their ends with a learned potential, and not DFT, 6 runs (121 atoms): 270 to 447 s each on one shared H100.", "saddles from proposed paths, in r²SCAN at the searches' cutoff, in our DFT code, 3 runs (121 atoms): 5,327 to 34,613 s each on 8 vCPUs (AMD EPYC, Intel Xeon).", "bands that could complete a lower chain, in r²SCAN at the searches' cutoff, in our DFT code, 3 runs (121 atoms): 43 to 91 s each on one H100.", "single points in r²SCAN, with the search for lower states, in our DFT code, 10 runs (120 to 121 atoms): 273 to 1,322 s each on 8 vCPUs (AMD EPYC, AMD EPYC 9755, Intel Xeon, Intel Xeon 6975P-C).", "single points in r²SCAN, then r²SCAN+rVV10, then PBEsol, with the search for lower states, in our DFT code, 8 runs (121 atoms): 159 to 671 s each on 8 vCPUs (AMD EPYC 9755, Intel Xeon).", "single points in HSE06, then DD-PBE0, with the search for lower states, in our DFT code, 8 runs (121 atoms): 25 to 34 s each on one H100.", "relaxations of the film with the guest taken out, in r²SCAN at the searches' cutoff, in our DFT code, 3 runs (120 atoms): 1,308 to 1,588 s each on 4 vCPUs (AMD EPYC 9755).", "a stretch of the search for hops, in r²SCAN at the searches' cutoff, in our DFT code (121 atoms): 1,555 s on one H100."]}